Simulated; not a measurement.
{"formula": "RaIn2Te4", "space_group": "I422", "property": "refractive index and optical absorption", "method": {"name": "r²SCAN+rVV10 by independent particles, moved to HSE06's gap, without excitons, local fields, phonons or spin–orbit coupling", "program": "dft", "known_error": "In our tests on 54 crystals with direct gaps over 1.2 eV, it missed the refractive index measured below the gap by 3% on average, while Abbe numbers were about a quarter too high, and absorption near the edge was often only half the measured."}, "notes": ["If p, d or f levels of Te form a band edge, spin–orbit coupling mixes them, which can brighten a weak or forbidden transition, though not one that parity forbids.", "The onsets share the error of HSE06's gap. In our tests on 150 semiconductors to which it gave 1 to 4 eV, HSE06 missed the measured gap by 0.3 eV on average, and was up to about 1 eV too narrow in ionic ones.", "Coordinates of k are in the reciprocal axes of the conventional cell.", "The remaining notes are on the crystal's structure and ground state.", "Nearly all the compounds of Ra from which the hull is built are copies of like elements' compounds, so a missing competing phase is likelier than usual.", "The gap in r²SCAN+rVV10 is typically 20 to 30% too narrow, by our tests.", "With spin–orbit coupling a gap in r²SCAN+rVV10 is usually too narrow, so it needn't be nearer the real one than the gap without."], "caution": "Some of these results are doubtful; see the notes after them.", "values": {"refractive_index_at_long_wavelengths": 2.7, "electronic_permittivity": 7.27, "refractive_index_at_589_nm": 3.08, "refractive_index_at_589_nm_by_polarisation": {"across c": 2.95, "along c": 3.32}, "birefringence_at_long_wavelengths": 0.26, "birefringence_at_589_nm": 0.369, "abbe_number": null, "onset_of_direct_absorption_at_1_per_μm_eV": 2.45, "onset_above_band_gap_eV": 0.87, "onset_of_direct_absorption_at_10_per_μm_eV": 2.67, "direct_absorption_at_589_nm_per_μm": 0.05, "efficiency_of_an_ideal_solar_cell_0.5_μm_thick_by_direct_absorption_percent": 8.7}, "structure": {"cell": {"a": 8.735, "c": 7.136}, "sites": [["Ra", "2a", 0, 0, 0], ["In", "4c", 0, 0.5, 0], ["Te", "8j", 0.3236, 0.8236, 0.25]], "relaxed_in": "r²SCAN+rVV10", "starting_structure": "a guess, made by putting other elements into another crystal's structure, with its cell estimated from like compounds, by learned potentials and a fit to DFT's volumes"}, "ground_state": {"method": "r²SCAN+rVV10", "program": "dft", "energy_above_hull_meV_per_atom": 9, "magnetic_order": "none"}, "notes_on_the_results": {"notes": ["Every transition is moved up by 0.47 eV, which makes the least direct gap 1.98 eV, as in HSE06. The band gap in HSE06 is 1.58 eV, and without phonons nothing is absorbed between the two.", "The transition across r²SCAN+rVV10's least direct gap, at the zone-boundary point k = (1, 0, 0), is forbidden or nearly so: its Kane energy 2|p|²/m is under 0.01 eV. The first transition at that point whose mean Kane energy is 1 eV or more lies 0.61 eV higher.", "Direct absorption that is under 1 per μm, but can still matter in a thick piece, begins at the least direct gap of 1.98 eV.", "The polarisations' onsets lie close together: their spread, from where one reaches 1 per μm to where all do, is 0.02 eV.", "Up to 9 eV, the mean ε₂, smoothed by 0.1 eV, has peaks of 9.5 at 3.7 eV and 11 at 5.7 eV.", "Light of 589 nm lies above the direct gap, so the index there is the real part of a complex one, which we haven't tested and which can change fast with the wavelength. The mean index rises by 0.5838 from 656 to 486 nm, for an Abbe number of 3.6, which doesn't count, since the crystal absorbs at or near those wavelengths.", "Sunlight (AM1.5G) offers 26.3 mA/cm² above the band gap of 1.58 eV, of which a film 500 nm thick on a mirror, with no reflection at its front, absorbs 7.6 by direct transitions. With only the radiative loss of a perfect absorber with that gap, a film's efficiency would be 8.7%. With so indirect a gap a real film also absorbs with a phonon's help, as silicon does, and could be far more efficient.", "Spin–orbit coupling, which is left out, narrows the least direct gap by 0.05 eV, and may move the onsets by as much.", "The remaining notes are on the crystal's structure and ground state.", "The crystal lies 9 meV per atom above another structure of this formula, one built by analogy with a form of BaIn₂Te₄, in space group Cccm."]}, "run_times": {"this_property": ["HSE06 single point with band energies (7 atoms, 63 k-points, bands at 5 k-points): 32 s on 32 vCPUs (Intel Xeon).", "r²SCAN+rVV10 single point with independent-particle optics, 2 runs (7 atoms, 4×4×4 k-mesh): 57 s (1 k-point for the optics, 21 empty bands) and 3.0 min (52 empty bands, k·p interpolation between the k-points) on 4 vCPUs (Intel Xeon).", "Together these used 33 vCPU-minutes."]}}